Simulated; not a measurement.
{"formula": "ZrO2", "space_group": "P2_1/c", "property": "point defect", "of": {"defect": "Zn on Zr's site"}, "method": {"name": "HSE06 supercell at one k-point, with the atoms relaxed from where r²SCAN left them after a search in PBEsol, and corrected for its size, with r²SCAN's changes of energy in a larger supercell of 144 atoms", "program": "VASP 6.6.1, with our DFT code for the band gap and the permittivities, and pydefect 0.10.1 for the correction", "known_error": "This sort of defect wasn't checked systematically, but donors' levels deeper than 0.1 eV were 0.3 eV from measured ones on average, and anion vacancies' 0.5 eV; those tests had no larger supercell and no relaxation in the hybrid. This method failed a later check on impurities of many sorts, though it would have passed without the cases in Ge. It missed 11 of 52 measured levels, and we allowed at most a fifth. With each missed one put at a band edge, it was off by 17% of the gap on average, and a guess of mid-gap by 24%. That leaves out 54 more, which it hadn't settled or hadn't been run for. Of the 33 in hosts other than Ge it missed 2, and was off by 9%, against that guess's 24%."}, "notes": ["Charges from +2 to −2 were calculated, in a supercell of 72 atoms whose images lie 9.6 Å apart. There, at one mean-value k-point, away from Γ, VASP relaxed 58 defect structures with PBEsol, and then, with r²SCAN, the best at each charge that the defect held. A relaxation stops, often at its first step in the second functional, once it is predicted to gain under 4 meV more in the first or 8 meV in the second, and that gain is counted. One that runs out of steps may have up to 50 meV left. The size correction (after Kumagai and Oba) uses a static permittivity of 17 to 23 by axis.", "The remaining notes are on the crystal's structure and ground state.", "The gap in r²SCAN is typically 20 to 30% too narrow, by our tests."], "caution": "Some of these results are doubtful; see the notes after them.", "values": {"host_band_gap_eV": 5.26, "stable_charges": null, "transition_levels": [{"charges": "+2/+1", "above_valence_band_eV": null, "below_conduction_band_eV": null}, {"charges": "+1/0", "above_valence_band_eV": null, "below_conduction_band_eV": null}, {"charges": "0/-2", "above_valence_band_eV": 1.38, "below_conduction_band_eV": 3.87}]}, "structure": {"cell": {"a": 5.154, "b": 5.225, "c": 5.332, "beta": 99.41}, "sites": [["Zr", "4e", 0.2239, 0.0422, 0.2903], ["O", "4e", 0.0503, 0.7427, 0.5222], ["O", "4e", 0.4313, 0.1674, 0.6551]], "relaxed_in": "r²SCAN", "starting_structure": "a measured one from the Crystallography Open Database"}, "ground_state": {"method": "r²SCAN", "program": "our DFT code", "energy_above_hull_meV_per_atom": 0, "magnetic_order": "none"}, "notes_on_the_results": {"notes": ["VASP then relaxed the perfect cell and six of the defect's structures in HSE06, on the same lattice. The perfect cell's atoms moved by up to 0.01 Å, which gained 0.03 eV, and the defect's structures were given the same moves beforehand. The valence-band top is the perfect cell's highest level, moved by r²SCAN's step from its k-point to the true top. The gap of 5.26 eV is HSE06's by our DFT code on r²SCAN's structure, plus the 0.05 eV by which relaxing widened it at the cell's k-point.", "The study in r²SCAN has these doubts. At a charge of +1, but for the move of the valence-band top to HSE06's, holes are bound hardly more deeply than in the perfect crystal, if at all, and may lie on the host. So that charge isn't counted. Whether a charge more positive than 0 is stable isn't known, since that turns on an energy that this method can't give. The hybrid started only from its structures, so a level beside a charge of +1 isn't settled here either.", "With r²SCAN, VASP also relaxed the states that are stable or nearly so in a larger supercell, of 144 atoms whose images lie 12.5 Å apart, and corrected them likewise. That changed their energies by +0.06 eV at +2, +0.04 eV at +1, +0.07 eV at 0, +0.03 eV at −1 and +0.06 eV at −2. HSE06 wasn't run in that cell, and its energies at those charges are given the same changes.", "As the Fermi level rises through the gap, the defect's charge seems to go from +2 to +1, then 0, then −2. (+2/+1) isn't settled, and came out 1.05 eV above the valence-band top and 4.21 eV below the conduction-band bottom. (+1/0) isn't settled, and came out 1.06 eV above the valence-band top and 4.20 eV below the conduction-band bottom. (0/−2) lies 1.38 eV above the valence-band top and 3.87 eV below the conduction-band bottom. It takes more than one electron at once (negative U), and there the charge −1 lies 0.35 eV higher.", "Counting from the valence-band top, the study from r²SCAN's energies, in HSE06's gap of 5.21 eV on r²SCAN's structure, has (+2/+1) at 0.27 eV; (+1/0) at 1.00 eV; (0/−2) at 1.27 eV. Not all of that study's levels are settled.", "At a charge of −2, it has 6 O at 2.01 to 2.38 Å, where Zr had 7 O at 2.05 to 2.27 Å (of which 1 O is now 2.56 Å away). At a charge of 0, it has 7 O at 2.01 to 2.44 Å, where Zr had 7 O at 2.05 to 2.27 Å, and lies 0.3 Å off the site, and one O atom has moved 0.9 Å off its site, and two O have formed a bond of 1.47 Å. At a charge of +1, with one unpaired electron and 88% of the atoms' spin on two O, it has 6 O at 2.02 to 2.38 Å, where Zr had 7 O at 2.05 to 2.27 Å (of which 1 O is now 2.58 Å away), and lies 0.5 Å off the site, and one O atom has moved 1.3 Å off its site, and two O have formed a bond of 1.32 Å. At a charge of +2, it has 5 O at 1.96 to 2.06 Å, where Zr had 7 O at 2.05 to 2.27 Å (of which 2 O are now 2.68 to 2.74 Å away), and lies 0.8 Å off the site, and one O atom has moved 1.6 Å off its site, and two O have formed a bond of 1.40 Å.", "The defect's own relaxation in HSE06 gained 1.48 eV at +2, 0.09 eV at +1, 0.04 eV at 0, 0.07 eV at −1 and 0.01 eV at −2.", "The following capture's numbers are only for information, and aren't settled, since one of its two states isn't counted as stable. At a charge of 0 the defect can capture an electron from the conduction-band bottom, which frees 3.52 eV. The atoms then move, by 6.3 amu^½ Å in mass-weighted distance, and give 3.66 eV to phonons, which is more than that, so it gives off no light. Of that relaxation, 0.26 eV is the correction for the cell's size, mostly for the ions' polarisation beyond it. The motion and its forces are only those within the cell. By the forces that set off that motion, the phonons' mean energy is 37 meV, and so the Huang–Rhys factor is 98. The two states' parabolas cross 0.00 eV up, which is the classical barrier to capture without light. Any error in HSE06's gap passes into these energies. This capture is at the level (0/−1), 1.73 eV above the valence-band top and 3.52 eV below the conduction-band bottom. That isn't among the levels above, since the state at a charge of −1 misses being stable by 0.35 eV where it comes nearest. In that state, with one unpaired electron and 69% of the atoms' spin on one O, it has 5 O at 2.02 to 2.38 Å, where Zr had 7 O at 2.05 to 2.27 Å (of which 2 O are now 2.49 Å away).", "No charge more negative than −2 was calculated, so any level at which this Zn takes electrons into its own s shell is missing. This Zn has no valence electron left to give once the defect's charge is −2, so at 0 and +2 the further holes are on the host's atoms. Only the nearest neighbours are listed, so longer bonds may be left out.", "HSE06 often makes so wide a gap too narrow, by a few tenths of an eV or, in the widest, by over 2 eV, so levels may lie further from one edge or both than is given, and one just inside the true gap may be missed.", "This defect has no settled list of stable charges in HSE06, so the functionals aren't compared on those, or on whether it has donor or acceptor levels. The one level that can be compared is (0/−2): r²SCAN and HSE06 put it 24% and 26% of the way up their gaps, and differ by 2% of the gap. Levels that aren't settled in HSE06 are left out of this comparison, and the functionals may differ more on those. These results aren't independent: the hybrid starts from r²SCAN's structures and spins and tries no other charge, and r²SCAN takes HSE06's band edges. The defect wasn't calculated in DD-RSH-CAM.", "Across a series of dopants on Zr's site in this crystal, r²SCAN, HSE06 and DD-RSH-CAM mostly agree on the trend of the levels that all three give as values. Among 13 dopants, 30 pairs of those levels have the same charges and lie at least 5% of the gap apart in some functional, and all three put 29 of these pairs in the same order. That leaves out any level that one of them doesn't settle, on which they may agree less. On whether a dopant can turn positive, negative, both or neither anywhere in the gap, they agree for 10 of the 10 whose stable charges all three give."]}, "run_times": {"this_property": ["Our DFT code, r²SCAN single point (12 atoms, 72 k-points): 8 s on 4 vCPUs (AMD EPYC).", "Our DFT code, HSE06 single point with band energies (12 atoms, 40 k-points, bands at 5 k-points): 29 s on 16 vCPUs (AMD EPYC).", "Our DFT code, r²SCAN single point with band energies (12 atoms, 126 k-points, bands at 4 k-points): 7 s on 4 vCPUs (AMD EPYC).", "Our DFT code, r²SCAN DFPT Γ-point phonons, permittivity and Born charges with their ground state (12 atoms, 72 k-points, further k-points of its own for the field's response): 28 s on 16 vCPUs (Intel Xeon).", "pydefect, finite-size charge corrections, 60 runs: 2 to 4 s each on 4 vCPUs (AMD EPYC), summing to 2.5 min.", "Its runs, timed or not, include those on the perfect crystal, and the semilocal search for the defect's structures."]}}